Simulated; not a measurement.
{"formula": "BaBiBS4", "space_group": "C2/m", "property": "large polarons", "method": {"name": "r²SCAN, by Fröhlich's model and Feynman's solution of it, from the band masses, the Born charges and the vibrations at Γ", "program": "dft", "known_error": "In our tests on six simple semiconductors and halides, the electrons' coupling lay within 20% of the value that follows from measurements in five (listed by Devreese, arXiv:cond-mat/0004497) and was half of it in CuCl (whose measured phonon we took from memory), and holes, edges of d or f bands and compounds of Pb, Bi or Po weren't tested."}, "notes": ["The values leave out spin–orbit coupling.", "The remaining notes are on the crystal's structure and ground state.", "Without spin–orbit coupling, the gap in r²SCAN of a compound of Pb, Bi or Po can be far wider than the real one, as it is in PbTe and Bi₂Te₃.", "With spin–orbit coupling a gap in r²SCAN is usually too narrow, so it needn't be nearer the real one than the gap without."], "caution": "Some of these results are doubtful; see the notes after them.", "structure": {"cell": {"a": 15.172, "b": 6.268, "c": 7.675, "beta": 101.29}, "sites": [["Ba", "4i", 0.1806, 0, 0.1902], ["Bi", "4i", 0.4516, 0, 0.2419], ["B", "4i", 0.1041, 0, 0.6558], ["S", "4i", 0.0348, 0, 0.8199], ["S", "4i", 0.3397, 0, 0.9545], ["S", "8j", 0.1395, 0.2478, 0.5707]], "relaxed_in": "r²SCAN", "starting_structure": "a measured one from the Crystallography Open Database"}, "values": {"electron_frohlich_coupling": null, "electron_polaron_binding_meV": null, "electron_polaron_mass_m_e": null, "hole_frohlich_coupling": null, "hole_polaron_binding_meV": null, "hole_polaron_mass_m_e": null, "mean_longitudinal_polar_phonon_meV": null}, "ground_state": {"method": "r²SCAN", "program": "dft", "energy_above_hull_meV_per_atom": 0, "magnetic_order": "none"}, "notes_on_the_results": {"notes": ["A vibration at Γ is imaginary, at 24i cm⁻¹, so the crystal would distort. That vibration's kinetic energy is 85% Bi and 14% S. The model can't be solved with that vibration. ε∞, which doesn't depend on the vibrations, is 5.82."]}, "run_times": {"this_property": ["r²SCAN DFPT Γ-point phonons, permittivity and Born charges with their ground state (14 atoms, 48 k-points, 48-point k-mesh for the field's response in a reduced basis): 4.5 min on 16 vCPUs (AMD EPYC).", "r²SCAN single point with band energies, 4 runs (14 atoms, 30 k-points): from 6 s (bands at 40 k-points) to 35 s (bands at 393 k-points) on 16 vCPUs (AMD EPYC), summing to 63 s.", "r²SCAN single point with band energies (14 atoms, 30 k-points, bands at 1 k-point): 8 s on 4 vCPUs (AMD EPYC).", "Together these used 90 vCPU-minutes."]}}